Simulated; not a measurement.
{"material": "amorphous Sn₀.₈Ga₀.₂O₁.₉ on Si", "family": "amorphous insulators on silicon, germanium and other cubic channels", "design": {"channel": "Si", "host": "Sn", "guest": "Ga", "share": 0.2, "nitrogen": 0}, "what": "one periodic stack of amorphous Sn₀.₈Ga₀.₂O₁.₉ and Si(001), with two interfaces", "formula": "Ga8Sn32O92Si88", "method": "A stack is periodic, with two abrupt interfaces on Si(001), and has no native oxide, interlayer, hydrogen or fixed charge. The insulator has just enough extra anions to take the electrons of the faces' cut bonds. The insulator was melted and quenched between the faces by the learned potential PET-MAD, with every mass set to 25 u, under restraints that keep the channel whole, its back bonds free of anions, the anions apart and the film unpolarised. Then r²SCAN relaxed it for up to about eight steps at one k-point, with the channel's inner planes held, and lined up the two sides by the potentials at their atoms. The insulator's edges are medians over 6 cells of the glass alone, which PET-MAD quenched and r²SCAN relaxed. They are from PBE0 with 1/ε∞ of exact exchange, in one snapshot of PET-MAD's zero-point and 300 K vibrations. The channel's edges are HSE06's at r²SCAN's lattice, with the valence edge raised as spin–orbit coupling raises r²SCAN's. The code is our DFT code, but for the channel's lattice and spin–orbit shift and the glass's ε∞, which are VASP's.", "check_against_measurements": {"summary": "This method failed its check, against internal photoemission from one group on 12 channels and photoemission from seven groups on silicon. Between channels, a change in the insulator's conduction edge over the channel's valence edge was 0.68 eV off (root mean square), where 0.5 was allowed and predicting no change gives 0.70. A change of insulator was 0.69 eV off for electrons, against 0.64, and 0.87 for holes, against 0.92. Without silica, both were about twice as far off as predicting no change. Against internal photoemission, the conduction edges of insulators other than silica lay 0.5 eV too low on silicon, on average, and 0.5 eV too high on germanium. Barriers for holes were 0.7 eV too high on average, and Al₂O₃'s and HfO₂'s on silicon 0.9 to 2.3 eV too high. Nine of the alloy channels weren't compared, SiGe among them. The channel's gap, which the barrier for electrons subtracts, is unchecked, as are the density, the permittivity and the bonds.", "properties": {}}, "caveats": ["The potential feels no long-range field, and it sets where the ions near the interface end up, and so the interface's dipole. Melting eight pairs again in r²SCAN moved their mean barriers by up to 0.7 eV, and the standard errors leave that out.", "A stack has a gap if r²SCAN gives it over 0.3 eV at its one k-point. The others are averaged in, and the mean is unsound if they are the majority.", "By our own rule, a cell is partly crystallised if its cations' strongest Bragg peak is over half a perfect crystal's. Glassy ones have 0.15 to 0.4 of it, and some lie between.", "The hybrid's gaps of these glasses can miss those of real films by about 2 eV either way. Silica's is 9.9 eV against a measured 8.9 (Afanas'ev and Stesmans, 2000)."], "this_stack": {"electron_barrier_ev": null, "hole_barrier_ev": null, "r2scan_gap_at_one_k_point_ev": 0.078}, "mean_of_all_stacks": {"electron_barrier_ev": null, "hole_barrier_ev": null, "percent_with_a_gap": 10.0}, "partly_crystallised": false, "strongest_bragg_peak_of_the_cations": 0.317, "mean_atom_of_the_channel_faces": {"bonds_to_insulator_anions": 2.125, "bonds_to_insulator_cations": 0.0, "bonds_along_the_face": 0.0, "share_with_under_four_bonds": 0.0}, "largest_force_left_ev_angstrom": 0.201, "quench_ps": 14.1, "structure_from_learned_potential": {"lattice_angstrom": [[10.88, 0.0, 0.0], [0.0, 10.88, 0.0], [0.0, 0.0, 31.223]], "sites_fractional": [["Si", 0.0282, 0.0182, 0.4345], ["Si", 0.224, 0.2357, 0.4378], ["Si", 0.0214, 0.5371, 0.4367], ["Si", 0.2351, 0.7365, 0.4331], ["Si", 0.5046, 0.0049, 0.4321], ["Si", 0.7233, 0.2068, 0.4397], ["Si", 0.5246, 0.5166, 0.4382], ["Si", 0.7312, 0.7252, 0.4336], ["Si", 0.1192, 0.3792, 0.3944], ["Si", 0.364, 0.1255, 0.3928], ["Si", 0.1269, 0.8749, 0.3894], ["Si", 0.3749, 0.6164, 0.3933], ["Si", 0.6303, 0.37, 0.3963], ["Si", 0.877, 0.1211, 0.394], ["Si", 0.6202, 0.8657, 0.3909], ["Si", 0.8769, 0.6267, 0.3899], ["Si", 0.9963, 0.2521, 0.35], ["Si", 0.2502, 0.9998, 0.3472], ["Si", 0.9988, 0.7526, 0.3472], ["Si", 0.2485, 0.4956, 0.3492], ["Si", 0.499, 0.2503, 0.3507], ["Si", 0.7493, 0.9968, 0.3495], ["Si", 0.4942, 0.7441, 0.3482], ["Si", 0.7506, 0.4951, 0.3496], ["Si", 0.125, 0.125, 0.3049], ["Si", 0.375, 0.375, 0.3049], ["Si", 0.125, 0.625, 0.3049], ["Si", 0.375, 0.875, 0.3049], ["Si", 0.625, 0.125, 0.3049], ["Si", 0.875, 0.375, 0.3049], ["Si", 0.625, 0.625, 0.3049], ["Si", 0.875, 0.875, 0.3049], ["Si", 0.0, 0.0, 0.2613], ["Si", 0.25, 0.25, 0.2613], ["Si", 0.0, 0.5, 0.2613], ["Si", 0.25, 0.75, 0.2613], ["Si", 0.5, 0.0, 0.2613], ["Si", 0.75, 0.25, 0.2613], ["Si", 0.5, 0.5, 0.2613], ["Si", 0.75, 0.75, 0.2613], ["Si", 0.125, 0.375, 0.2178], ["Si", 0.375, 0.125, 0.2178], ["Si", 0.125, 0.875, 0.2178], ["Si", 0.375, 0.625, 0.2178], ["Si", 0.625, 0.375, 0.2178], ["Si", 0.875, 0.125, 0.2178], ["Si", 0.625, 0.875, 0.2178], ["Si", 0.875, 0.625, 0.2178], ["Si", 0.0, 0.25, 0.1742], ["Si", 0.25, 0.0, 0.1742], ["Si", 0.0, 0.75, 0.1742], ["Si", 0.25, 0.5, 0.1742], ["Si", 0.5, 0.25, 0.1742], ["Si", 0.75, 0.0, 0.1742], ["Si", 0.5, 0.75, 0.1742], ["Si", 0.75, 0.5, 0.1742], ["Si", 0.125, 0.125, 0.1307], ["Si", 0.375, 0.375, 0.1307], ["Si", 0.125, 0.625, 0.1307], ["Si", 0.375, 0.875, 0.1307], ["Si", 0.625, 0.125, 0.1307], ["Si", 0.875, 0.375, 0.1307], ["Si", 0.625, 0.625, 0.1307], ["Si", 0.875, 0.875, 0.1307], ["Si", 0.0013, 0.0003, 0.085], ["Si", 0.2499, 0.2502, 0.0851], ["Si", 0.0, 0.4987, 0.0866], ["Si", 0.2449, 0.7506, 0.0879], ["Si", 0.502, 0.0077, 0.0862], ["Si", 0.7467, 0.2502, 0.0854], ["Si", 0.5011, 0.4991, 0.0866], ["Si", 0.7473, 0.7529, 0.0863], ["Si", 0.1226, 0.3748, 0.0414], ["Si", 0.3848, 0.1355, 0.0396], ["Si", 0.1237, 0.8673, 0.0409], ["Si", 0.3696, 0.6256, 0.0462], ["Si", 0.6234, 0.3772, 0.0414], ["Si", 0.8766, 0.1301, 0.0416], ["Si", 0.6349, 0.8916, 0.0429], ["Si", 0.8659, 0.6171, 0.0454], ["Si", 0.9787, 0.2728, 0.9952], ["Si", 0.2814, 0.976, 0.0022], ["Si", 0.9857, 0.7594, 0.9883], ["Si", 0.2626, 0.4886, 0.9989], ["Si", 0.4809, 0.2892, 0.9893], ["Si", 0.7893, 0.9837, 0.9928], ["Si", 0.4868, 0.772, 0.0097], ["Si", 0.8247, 0.5223, 0.9781], ["O", 0.4415, 0.4739, 0.702], ["O", 0.5697, 0.0531, 0.7744], ["O", 0.3673, 0.3858, 0.9879], ["Sn", 0.2542, 0.4184, 0.7168], ["O", 0.5391, 0.2104, 0.6283], ["Sn", 0.4165, 0.7636, 0.8488], ["O", 0.9347, 0.8181, 0.6415], ["O", 0.828, 0.5731, 0.802], ["O", 0.9757, 0.9571, 0.565], ["O", 0.1511, 0.1684, 0.8146], ["Sn", 0.0807, 0.6844, 0.6663], ["O", 0.793, 0.7753, 0.4761], ["O", 0.129, 0.2676, 0.7252], ["O", 0.4519, 0.5286, 0.911], ["O", 0.7233, 0.0251, 0.715], ["O", 0.4874, 0.4626, 0.4839], ["O", 0.5543, 0.2292, 0.7088], ["Sn", 0.2545, 0.5683, 0.895], ["O", 0.7751, 0.0129, 0.8457], ["Sn", 0.3817, 0.1379, 0.5901], ["Sn", 0.3828, 0.3742, 0.525], ["O", 0.4919, 0.9815, 0.4848], ["Sn", 0.763, 0.0518, 0.7827], ["Sn", 0.9336, 0.5168, 0.5404], ["O", 0.2665, 0.325, 0.6588], ["O", 0.3736, 0.8009, 0.7802], ["O", 0.3853, 0.8708, 0.9914], ["O", 0.7318, 0.4353, 0.6548], ["Ga", 0.3616, 0.8784, 0.5181], ["Sn", 0.908, 0.1259, 0.9029], ["O", 0.1796, 0.1036, 0.6125], ["O", 0.1251, 0.1261, 0.4492], ["O", 0.5672, 0.6988, 0.9765], ["O", 0.0259, 0.3293, 0.6412], ["O", 0.2271, 0.7916, 0.5506], ["Sn", 0.5316, 0.2391, 0.7736], ["O", 0.5493, 0.8778, 0.8275], ["O", 0.9226, 0.631, 0.958], ["O", 0.6797, 0.946, 0.6397], ["O", 0.1298, 0.9049, 0.784], ["O", 0.4909, 0.6054, 0.8233], ["Sn", 0.5628, 0.0684, 0.6747], ["O", 0.4488, 0.2511, 0.8347], ["O", 0.0601, 0.5599, 0.8763], ["O", 0.2947, 0.3932, 0.8748], ["O", 0.2918, 0.0183, 0.546], ["O", 0.2962, 0.5653, 0.7559], ["Sn", 0.3357, 0.6787, 0.5861], ["Sn", 0.8445, 0.946, 0.6752], ["O", 0.3923, 0.0382, 0.6452], ["O", 0.0205, 0.1913, 0.9557], ["Sn", 0.7434, 0.409, 0.8103], ["O", 0.9442, 0.4935, 0.4779], ["O", 0.5221, 0.0141, 0.5743], ["Sn", 0.9164, 0.4492, 0.6801], ["O", 0.214, 0.5932, 0.6269], ["O", 0.0672, 0.9789, 0.8801], ["O", 0.9773, 0.9484, 0.4755], ["Sn", 0.7164, 0.8413, 0.854], ["O", 0.4726, 0.7684, 0.5472], ["O", 0.4884, 0.2209, 0.5368], ["Sn", 0.8795, 0.8701, 0.5207], ["Ga", 0.969, 0.6805, 0.9026], ["O", 0.9354, 0.8642, 0.7261], ["Sn", 0.1224, 0.1783, 0.6676], ["O", 0.1986, 0.7662, 0.71], ["O", 0.7748, 0.0396, 0.9457], ["O", 0.9571, 0.5733, 0.6257], ["O", 0.5951, 0.4219, 0.7705], ["O", 0.2008, 0.5396, 0.9553], ["O", 0.3158, 0.5217, 0.5548], ["Sn", 0.2694, 0.3065, 0.8192], ["O", 0.2915, 0.2939, 0.5746], ["O", 0.1002, 0.5153, 0.6968], ["O", 0.6092, 0.1128, 0.4314], ["Sn", 0.2064, 0.7256, 0.7755], ["Sn", 0.0048, 0.274, 0.7735], ["Ga", 0.0058, 0.5204, 0.8201], ["Sn", 0.4947, 0.3637, 0.8862], ["O", 0.5152, 0.2622, 0.9397], ["O", 0.9722, 0.0738, 0.6818], ["O", 0.6951, 0.6941, 0.6043], ["O", 0.4705, 0.9282, 0.7074], ["O", 0.9197, 0.3617, 0.8244], ["O", 0.8914, 0.6319, 0.7019], ["O", 0.3232, 0.7425, 0.9102], ["Sn", 0.5831, 0.8461, 0.5933], ["O", 0.1961, 0.028, 0.7045], ["O", 0.7695, 0.4687, 0.5566], ["O", 0.8916, 0.3885, 0.9788], ["O", 0.1286, 0.6382, 0.4502], ["O", 0.2996, 0.9315, 0.8575], ["O", 0.4273, 0.786, 0.6301], ["Sn", 0.4842, 0.5706, 0.7608], ["O", 0.3118, 0.8187, 0.466], ["O", 0.6615, 0.3988, 0.8661], ["O", 0.248, 0.6711, 0.8379], ["O", 0.2343, 0.0166, 0.9552], ["Ga", 0.055, 0.9859, 0.7372], ["O", 0.3547, 0.31, 0.7618], ["Sn", 0.1777, 0.415, 0.6072], ["O", 0.5206, 0.4736, 0.61], ["Ga", 0.5894, 0.6194, 0.9272], ["O", 0.2803, 0.3034, 0.4783], ["O", 0.8679, 0.7536, 0.867], ["O", 0.9197, 0.7043, 0.5506], ["Ga", 0.6797, 0.5146, 0.6022], ["O", 0.9464, 0.095, 0.7708], ["O", 0.5942, 0.7457, 0.889], ["Sn", 0.3074, 0.8955, 0.6758], ["Sn", 0.8659, 0.7105, 0.759], ["O", 0.0349, 0.6595, 0.7836], ["O", 0.715, 0.5195, 0.9444], ["O", 0.0797, 0.4276, 0.5543], ["Sn", 0.2036, 0.8904, 0.912], ["O", 0.6271, 0.6235, 0.4459], ["O", 0.8841, 0.3648, 0.7356], ["O", 0.8782, 0.8622, 0.9872], ["O", 0.7174, 0.9344, 0.5429], ["Ga", 0.8627, 0.7059, 0.6074], ["Sn", 0.6113, 0.0842, 0.5233], ["Sn", 0.1479, 0.9433, 0.5802], ["O", 0.7372, 0.1874, 0.4919], ["O", 0.5935, 0.7029, 0.7386], ["Ga", 0.1604, 0.0035, 0.8308], ["O", 0.0691, 0.7801, 0.9408], ["Sn", 0.5469, 0.3699, 0.6631], ["Sn", 0.5407, 0.8663, 0.7629], ["O", 0.13, 0.4121, 0.7948], ["O", 0.7148, 0.2305, 0.7916], ["O", 0.1751, 0.8383, 0.6337], ["O", 0.7525, 0.8449, 0.7844]]}, "structure_after_r2scan": {"lattice_angstrom": [[10.88, 0.0, 0.0], [0.0, 10.88, 0.0], [0.0, 0.0, 31.223]], "sites_fractional": [["Si", 0.0289, 0.0197, 0.4347], ["Si", 0.2235, 0.2369, 0.4388], ["Si", 0.0249, 0.5386, 0.4371], ["Si", 0.2381, 0.7384, 0.4354], ["Si", 0.5086, 0.009, 0.4338], ["Si", 0.7258, 0.2129, 0.4399], ["Si", 0.5308, 0.5142, 0.4364], ["Si", 0.7322, 0.7252, 0.4367], ["Si", 0.1213, 0.3808, 0.3944], ["Si", 0.3664, 0.1277, 0.3939], ["Si", 0.129, 0.8753, 0.3902], ["Si", 0.3772, 0.6185, 0.3941], ["Si", 0.636, 0.3715, 0.3936], ["Si", 0.8779, 0.1235, 0.3938], ["Si", 0.6231, 0.867, 0.3927], ["Si", 0.8776, 0.6294, 0.3911], ["Si", 0.9982, 0.2536, 0.3502], ["Si", 0.2517, 0.0014, 0.3482], ["Si", 0.0001, 0.7536, 0.3481], ["Si", 0.2505, 0.4982, 0.3498], ["Si", 0.5002, 0.2507, 0.3508], ["Si", 0.7498, 0.9976, 0.3503], ["Si", 0.4966, 0.7462, 0.3493], ["Si", 0.7544, 0.4988, 0.3491], ["Si", 0.125, 0.125, 0.3049], ["Si", 0.375, 0.375, 0.3049], ["Si", 0.125, 0.625, 0.3049], ["Si", 0.375, 0.875, 0.3049], ["Si", 0.625, 0.125, 0.3049], ["Si", 0.875, 0.375, 0.3049], ["Si", 0.625, 0.625, 0.3049], ["Si", 0.875, 0.875, 0.3049], ["Si", 0.0, 0.0, 0.2613], ["Si", 0.25, 0.25, 0.2613], ["Si", 0.0, 0.5, 0.2613], ["Si", 0.25, 0.75, 0.2613], ["Si", 0.5, 0.0, 0.2613], ["Si", 0.75, 0.25, 0.2613], ["Si", 0.5, 0.5, 0.2613], ["Si", 0.75, 0.75, 0.2613], ["Si", 0.125, 0.375, 0.2178], ["Si", 0.375, 0.125, 0.2178], ["Si", 0.125, 0.875, 0.2178], ["Si", 0.375, 0.625, 0.2178], ["Si", 0.625, 0.375, 0.2178], ["Si", 0.875, 0.125, 0.2178], ["Si", 0.625, 0.875, 0.2178], ["Si", 0.875, 0.625, 0.2178], ["Si", 0.0, 0.25, 0.1742], ["Si", 0.25, 0.0, 0.1742], ["Si", 0.0, 0.75, 0.1742], ["Si", 0.25, 0.5, 0.1742], ["Si", 0.5, 0.25, 0.1742], ["Si", 0.75, 0.0, 0.1742], ["Si", 0.5, 0.75, 0.1742], ["Si", 0.75, 0.5, 0.1742], ["Si", 0.125, 0.125, 0.1307], ["Si", 0.375, 0.375, 0.1307], ["Si", 0.125, 0.625, 0.1307], ["Si", 0.375, 0.875, 0.1307], ["Si", 0.625, 0.125, 0.1307], ["Si", 0.875, 0.375, 0.1307], ["Si", 0.625, 0.625, 0.1307], ["Si", 0.875, 0.875, 0.1307], ["Si", 0.0007, 0.0035, 0.085], ["Si", 0.2518, 0.2509, 0.085], ["Si", 0.9933, 0.4979, 0.0854], ["Si", 0.2472, 0.75, 0.0891], ["Si", 0.506, 0.0061, 0.0862], ["Si", 0.7482, 0.2487, 0.0869], ["Si", 0.4983, 0.5013, 0.0891], ["Si", 0.7455, 0.7496, 0.0858], ["Si", 0.1266, 0.3796, 0.041], ["Si", 0.3963, 0.1421, 0.0403], ["Si", 0.137, 0.8775, 0.043], ["Si", 0.3746, 0.63, 0.0478], ["Si", 0.6438, 0.4, 0.0466], ["Si", 0.8786, 0.1364, 0.0409], ["Si", 0.6403, 0.8917, 0.0424], ["Si", 0.8052, 0.5649, 0.05], ["Si", 0.9856, 0.2784, 0.9956], ["Si", 0.2989, 0.9803, 0.0033], ["Si", 0.0165, 0.785, 0.9874], ["Si", 0.2718, 0.495, 0.0013], ["Si", 0.4977, 0.3046, 0.9934], ["Si", 0.7987, 0.9821, 0.9946], ["Si", 0.4953, 0.7687, 0.0106], ["Si", 0.8512, 0.5375, 0.9792], ["O", 0.4477, 0.4876, 0.7038], ["O", 0.5777, 0.0673, 0.7775], ["O", 0.3778, 0.3931, 0.9905], ["Sn", 0.2622, 0.4284, 0.7194], ["O", 0.5412, 0.2333, 0.628], ["Sn", 0.4275, 0.7758, 0.8505], ["O", 0.9512, 0.823, 0.6457], ["O", 0.8395, 0.5841, 0.8085], ["O", 0.99, 0.9526, 0.566], ["O", 0.1664, 0.1811, 0.8165], ["Sn", 0.11, 0.6927, 0.6641], ["O", 0.7971, 0.7688, 0.4798], ["O", 0.1385, 0.2779, 0.7279], ["O", 0.4723, 0.5403, 0.9123], ["O", 0.735, 0.0317, 0.7189], ["O", 0.4978, 0.4338, 0.4773], ["O", 0.566, 0.2452, 0.7094], ["Sn", 0.2677, 0.5804, 0.8971], ["O", 0.7837, 0.0267, 0.8485], ["Sn", 0.3866, 0.1512, 0.5903], ["Sn", 0.383, 0.381, 0.5226], ["O", 0.4978, 0.9851, 0.4864], ["Sn", 0.7743, 0.0628, 0.785], ["Sn", 0.9372, 0.523, 0.5398], ["O", 0.272, 0.3319, 0.6618], ["O", 0.3837, 0.8118, 0.7822], ["O", 0.3953, 0.8692, 0.9912], ["O", 0.7306, 0.4503, 0.6547], ["Ga", 0.3725, 0.8776, 0.5204], ["Sn", 0.9203, 0.127, 0.9042], ["O", 0.1868, 0.1128, 0.6133], ["O", 0.1253, 0.1268, 0.4496], ["O", 0.5715, 0.6801, 0.9801], ["O", 0.0289, 0.335, 0.6457], ["O", 0.2525, 0.7927, 0.5562], ["Sn", 0.5433, 0.2525, 0.7744], ["O", 0.5605, 0.8884, 0.8291], ["O", 0.9674, 0.6415, 0.9709], ["O", 0.6918, 0.9632, 0.6415], ["O", 0.1412, 0.9136, 0.7855], ["O", 0.502, 0.6184, 0.8258], ["Sn", 0.5739, 0.086, 0.6747], ["O", 0.4616, 0.2648, 0.837], ["O", 0.068, 0.5715, 0.8804], ["O", 0.3073, 0.4061, 0.8774], ["O", 0.3034, 0.0236, 0.5472], ["O", 0.3066, 0.573, 0.7597], ["Sn", 0.3723, 0.6683, 0.5866], ["Sn", 0.8551, 0.9512, 0.6782], ["O", 0.4023, 0.0542, 0.6465], ["O", 0.0261, 0.1905, 0.9572], ["Sn", 0.7559, 0.4188, 0.813], ["O", 0.9484, 0.4908, 0.4782], ["O", 0.5347, 0.0309, 0.5767], ["Sn", 0.9193, 0.4642, 0.6839], ["O", 0.2346, 0.5914, 0.6253], ["O", 0.0816, 0.9973, 0.8806], ["O", 0.9756, 0.9516, 0.4756], ["Sn", 0.727, 0.8551, 0.8572], ["O", 0.4957, 0.7779, 0.5483], ["O", 0.4871, 0.2283, 0.5364], ["Sn", 0.8851, 0.8733, 0.522], ["Ga", 0.9685, 0.6808, 0.9087], ["O", 0.9462, 0.8686, 0.7291], ["Sn", 0.1335, 0.1831, 0.6705], ["O", 0.2203, 0.7717, 0.711], ["O", 0.7951, 0.0246, 0.9452], ["O", 0.9712, 0.5822, 0.6304], ["O", 0.6053, 0.4359, 0.7737], ["O", 0.2158, 0.5491, 0.957], ["O", 0.3422, 0.5475, 0.5409], ["Sn", 0.283, 0.3199, 0.8216], ["O", 0.3018, 0.3161, 0.5777], ["O", 0.1095, 0.5303, 0.699], ["O", 0.6116, 0.118, 0.4334], ["Sn", 0.2163, 0.7347, 0.7769], ["Sn", 0.017, 0.283, 0.7767], ["Ga", 0.0162, 0.5306, 0.824], ["Sn", 0.5086, 0.3735, 0.8889], ["O", 0.5352, 0.2785, 0.9435], ["O", 0.9831, 0.0802, 0.6858], ["O", 0.7126, 0.7116, 0.6062], ["O", 0.4843, 0.9444, 0.7087], ["O", 0.9317, 0.3702, 0.8274], ["O", 0.8691, 0.6309, 0.7074], ["O", 0.3331, 0.7554, 0.9115], ["Sn", 0.5976, 0.8623, 0.5946], ["O", 0.2083, 0.0354, 0.7067], ["O", 0.7744, 0.4807, 0.5593], ["O", 0.9053, 0.3978, 0.9764], ["O", 0.1301, 0.6404, 0.4516], ["O", 0.3129, 0.9447, 0.858], ["O", 0.4433, 0.7955, 0.6312], ["Sn", 0.4949, 0.5844, 0.7632], ["O", 0.3117, 0.8223, 0.4687], ["O", 0.6753, 0.4097, 0.8692], ["O", 0.2581, 0.6822, 0.84], ["O", 0.249, 0.0247, 0.9568], ["Ga", 0.0641, 0.9931, 0.7388], ["O", 0.3649, 0.3196, 0.7637], ["Sn", 0.1724, 0.4163, 0.6113], ["O", 0.5186, 0.5155, 0.6118], ["Ga", 0.6131, 0.6311, 0.9273], ["O", 0.2682, 0.3043, 0.4812], ["O", 0.8759, 0.771, 0.8754], ["O", 0.9332, 0.7084, 0.5523], ["Ga", 0.6842, 0.538, 0.6033], ["O", 0.9591, 0.1039, 0.7744], ["O", 0.6023, 0.7657, 0.893], ["Sn", 0.3247, 0.906, 0.6768], ["Sn", 0.8737, 0.7166, 0.7623], ["O", 0.0451, 0.667, 0.7859], ["O", 0.7698, 0.569, 0.9372], ["O", 0.0846, 0.4394, 0.5569], ["Sn", 0.2168, 0.9055, 0.9118], ["O", 0.627, 0.6238, 0.4486], ["O", 0.895, 0.3742, 0.7391], ["O", 0.8895, 0.8581, 0.9952], ["O", 0.7269, 0.9471, 0.5434], ["Ga", 0.8811, 0.7154, 0.6097], ["Sn", 0.6157, 0.0955, 0.5235], ["Sn", 0.1629, 0.9459, 0.5811], ["O", 0.7409, 0.2008, 0.4923], ["O", 0.6034, 0.7179, 0.7421], ["Ga", 0.1735, 0.0161, 0.8308], ["O", 0.0772, 0.8032, 0.939], ["Sn", 0.5492, 0.3894, 0.6627], ["Sn", 0.549, 0.8821, 0.7646], ["O", 0.1412, 0.4231, 0.7983], ["O", 0.7253, 0.2424, 0.7934], ["O", 0.1883, 0.8516, 0.6364], ["O", 0.7688, 0.8524, 0.7895]]}, "definitions": "The barrier for holes is the channel's valence edge less the insulator's, and that for electrons is the insulator's conduction edge less the channel's. By our own rule, the glass's valence edge passes over one filled level for every 20 anions, which in oxides usually puts it 0.2 to 0.7 eV under the highest, and with nitrogen can put it further. Its conduction edge passes over up to as many empty levels that are spread over fewer than ten atoms.", "notes_on_the_results": {"why_null": "Most of this design's stacks have no gap, so charge can cross their interfaces and pin the line-up. The mean barriers are left null, as are those of each stack with no gap."}, "run_times": ["r²SCAN and HSE06 on the channel's crystal in our DFT code (8 atoms): 26 s on 16 vCPUs (Intel Xeon).", "melt, quench and vibrations of the glass with PET-MAD, 6 runs (116 atoms): 1,945 to 2,359 s each on 4 vCPUs (AMD EPYC, Intel Xeon).", "r²SCAN relaxation of the glass in our DFT code, 6 runs (116 atoms): 123 to 520 s each on 16 vCPUs (AMD EPYC, Intel Xeon).", "levels of the glass in our DFT code, once with HSE06 and twice with dielectric-dependent PBE0, 6 runs (116 atoms): 634 to 884 s each on 16 vCPUs (Intel Xeon).", "melt and quench of the insulator on the channel with PET-MAD, 10 runs (220 atoms): 538 to 1,325 s each on 16 vCPUs (AMD EPYC, Intel Xeon).", "r²SCAN relaxation of the stack in our DFT code, 10 runs (220 atoms): 168 to 355 s each on 16 vCPUs (AMD EPYC, Intel Xeon)."]}